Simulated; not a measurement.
{"step": "cyclo[CH2CHCHCHCHCHCHCH]* → cyclo[CCHCH2CHCHCHCHCH]* + H*", "face": "Rh(100)", "about": "Part of a network of reactions for the thermal atomic layer deposition of Rh on itself. The slab was cut from the crystal at rev-vdW-DF2's lattice (a = 3.811 Å), and is 7.6 Å thick, with its lowest 60% of atoms held. In rev-vdW-DF2 its surface energy is 14% above that of the lowest face that was tried, (111). In rev-vdW-DF2's tests of this slab with Cl, CO and an adatom, a finer k-mesh than the energies' moved an energy of adsorption by up to 0.01 eV (0.6%), a wider cell (where the site was the same) by 0.007 eV (0.4%), and more held layers by 0.02 eV (1.1%), where the percentages are of those energies' mean size.", "method": "Plane-wave PAW DFT in our DFT code. rev-vdW-DF2 made the structures and vibrations, from starts that learned potentials proposed, and r²SCAN+rVV10, optB88-vdW and RPBE are single points on those structures. optB88-vdW is close kin to rev-vdW-DF2, so their agreement shows little, and RPBE has no dispersion, so it binds large fragments too weakly. A star marks what is adsorbed. Each fragment is alone in its cell on a clean face, where a film that grows is crowded and rough. Energies are electronic, with no zero-point energy unless they say so. The slab is Rh80, with its lowest 48 atoms held, in a cell of 1.16 nm² by 25 Å, with a dipole correction. Its k-mesh is 2×2 shifted for structures and 3×3 for energies, which are extrapolated from a Gaussian smearing of 0.2 eV. Each energy had a search for lower electronic states. rev-vdW-DF2's also tested for a magnet, and the other methods have spin only where it found one. Wavenumbers are with the slab held still, so by the reduced mass the stretch of a bond to one of its atoms is too low, by up to about half where that atom is much the lighter. Reactants and products are each at their lowest found, and apart, from runs that aren't among those timed here. Atoms count as bonded within 1.22 times the sum of their covalent radii plus 0.1 Å, and hollows of different stacking aren't told apart.", "search": "The learned potential PET-MAD began 18 scans and 40 guesses with the bonds half made, and refined the lowest, which it also tried at 24 other places. Another learned potential climbed from 32 copies of the lowest tops. DFT tried 2 of the lowest paths, and a lower one may exist. Moves between sites and conformers are taken to be faster than the step. One calculator jumped between all these structures, which is the likely cause of any warning on its trajectory's energy.", "known_errors": ["Against 15 barriers of small molecules on Ru, Rh, Ir and NiAl, derived from measurements (three are those of functionals that match molecular beams, one of them RPBE), the mean absolute error was 0.41 eV (46% of the mean size) in rev-vdW-DF2, 0.50 (55%) in r²SCAN+rVV10, 0.35 (39%) in optB88-vdW and 0.16 (18%) in RPBE. On average rev-vdW-DF2 put the 7 from the gas 0.56 eV (77%) too low, the 5 splittings on the surface 0.29 eV (31%) too low and the 3 recombinations 0.28 eV (22%) too high. In rev-vdW-DF2, 29 differences between them of over 0.2 eV (0.87 on average) were 58% off, and 86% had the right sign. So rev-vdW-DF2 missed our pass mark (0.2 eV and 25%, with differences under 50% off and 85% right in sign). RPBE met it. Trends between faces are barely tested. No measured case had a halogen, a precursor or a large ligand, or was on Mo or a silicide.", "A random 162 steps were searched again on PET-MAD alone, about three times as hard and from another seed. In rev-vdW-DF2 its top was over 0.1 eV lower (about 14% of a typical barrier) in 24, and that much higher in 11. Only 10 of the lower ones were converged saddles that lead to the products, and those were at most 0.5 eV lower.", "As a test of the program alone, VASP made r²SCAN+rVV10 single points on the same structures for 1099 steps of smaller fragments without spin. Its barriers differed from our DFT code's by a mean 0.004 eV (0.6% of their mean size), and by at most 0.03."], "outcome": "The top is a saddle that was converged on DFT's forces, with a negative curvature along its mode. DFT relaxations from its two sides gave the structures before and after it. Those could stop at 0.05 eV/Å, so either may be a shelf and no true minimum.", "top_above_the_reactants_eV": {"rev-vdW-DF2": 0.68, "r²SCAN+rVV10": 0.65, "optB88-vdW": 0.79, "RPBE": 0.83, "range": "0.18 eV, 24% of their mean size (0.14 eV without RPBE)"}, "reaction_energy_eV": {"rev-vdW-DF2": 0.23, "r²SCAN+rVV10": 0.16, "optB88-vdW": 0.34, "RPBE": 0.39, "range": "0.23 eV, 82% of their mean size (0.18 eV without RPBE)", "signs": "agree"}, "rates": {"about": "By transition-state theory, at kT/h over the highest in free energy of the top and the two sides, with no tunnelling, diffusion or count of equivalent paths. Where two fragments meet, a constant is per site, and is to be multiplied by both coverages. The adsorbate's atoms vibrate harmonically on a rigid slab, with imaginary modes and those under 50 cm⁻¹ raised to that, which understates the entropy of what is loosely bound.", "°C": [200, 300, 400], "forward": {"rev-vdW-DF2_zero_point_change_to_the_top_eV": -0.19, "rev-vdW-DF2_prefactor_over_the_top_at_300_°C_per_s": "6.0e+12", "log10_rate_constant_per_s": {"rev-vdW-DF2": [7.5, 8.5, 9.2], "r²SCAN+rVV10": [7.7, 8.7, 9.4], "optB88-vdW": [6.3, 7.5, 8.4], "RPBE": [5.8, 7.1, 8.0], "range": [1.9, 1.6, 1.4], "range_without_RPBE": [1.4, 1.2, 1.0]}}, "backward": {"rev-vdW-DF2_zero_point_change_to_the_top_eV": 0.0, "rev-vdW-DF2_prefactor_over_the_top_at_300_°C_per_s": "6.5e+12", "log10_rate_constant_per_s": {"rev-vdW-DF2": [8.0, 8.9, 9.5], "r²SCAN+rVV10": [7.5, 8.4, 9.1], "optB88-vdW": [8.0, 8.8, 9.5], "RPBE": [8.1, 8.9, 9.5], "range": [0.6, 0.5, 0.4], "range_without_RPBE": [0.5, 0.5, 0.4]}}}, "in_rev-vdW-DF2": {"apart": {"cyclo[CH2CHCHCHCHCHCHCH]*": "C to 1 Rh (×7)", "cyclo[CCHCH2CHCHCHCHCH]*": "C to 2 Rh; C to 1 Rh (×6)", "H*": "H to 2 Rh"}, "along_the_path": {"before": {"eV_against_the_top_on_the_structures_mesh": -0.68, "parting_C14–H15_Å": 1.11, "bonded": "C to 1 Rh (×7)"}, "top": {"eV_against_the_top_on_the_structures_mesh": 0.0, "parting_C14–H15_Å": 1.66, "bonded": "C to 1 Rh (×5); C to 2 Rh (×2); H to 1 Rh"}, "after": {"eV_against_the_top_on_the_structures_mesh": -0.52, "parting_C14–H15_Å": 2.95, "bonded": "C to 1 Rh (×5); C to 2 Rh (×2); H to 2 Rh"}}, "at_the_top": {"bonds_to_the_slab_Å": {"C1–Rh(s)": [2.13], "C3–Rh(s)": [2.29], "C5–Rh(s)": [2.41, 2.49], "C7–Rh(s)": [2.14], "C12–Rh(s)": [2.13], "C14–Rh(s)": [2.07, 2.13], "H15–Rh(s)": [1.62], "C16–Rh(s)": [2.22]}, "own_bonds_Å": {"C1–C3": 1.46, "C3–C5": 1.44, "C5–C7": 1.44, "C7–C9": 1.53, "C9–C12": 1.52, "C12–C14": 1.44, "C1–C16": 1.45, "C14–C16": 1.47}, "bader_charge_e": -0.36, "bader_charges_e": {"C1": -0.09, "C3": -0.08, "C5": -0.09, "C7": -0.08, "C9": 0.06, "C12": -0.08, "C14": -0.17, "C16": -0.09}, "work_function_eV": {"clean": 5.37, "with_it": 4.41}, "d_band_centre_of_the_bonded_atoms_when_clean_eV": -1.69, "largest_move_of_a_slab_atom_Å": 0.22, "wavenumbers_cm-1": "788i 63 130 163 189 273 304 324 346 373 406 439 455 509 566 584 670 703 750 768 781 802 830 842 862 896 929 967 1053 1068 1177 1219 1249 1253 1289 1342 1343 1357 1382 1398 1402 1425 1851 2871 2897 2933 2971 2986 3002 3017 3028", "structure_Å": "C1 0.00 0.00 2.20; H2 -0.29 -0.97 2.64; C3 1.45 0.14 2.16; H4 1.93 -0.77 2.54; C5 2.35 1.27 2.13; H6 3.38 1.00 2.36; C7 2.05 2.68 2.21; H8 2.92 3.25 2.57; C9 0.76 3.19 2.85; H10 0.97 4.20 3.23; H11 0.54 2.56 3.73; C12 -0.50 3.31 2.00; H13 -1.01 4.28 2.11; C14 -1.36 2.23 1.61; H15 -2.95 2.64 1.83; C16 -1.17 0.81 1.91; H17 -2.10 0.30 2.22; Rh(s) -0.25 -0.08 0.09; Rh(s) 2.46 -0.03 0.11; Rh(s) 2.45 2.72 0.11; Rh(s) -0.16 2.71 -0.01; Rh(s) -2.91 2.65 0.21"}}, "run_times": ["a search for a fragment's poses with the learned potential PET-MAD (97 atoms): 714 s on 16 vCPUs (AMD EPYC).", "a search for a step's saddles with the learned potential PET-MAD (97 atoms): 1,502 s on 16 vCPUs (AMD EPYC).", "rev-vdW-DF2 search for a saddle and its ends in our DFT code, with the learned potential PET-MAD choosing the steps (97 atoms): 2,591 s on 16 vCPUs (Intel Xeon).", "rev-vdW-DF2 relaxation of a slab in our DFT code (80 atoms): 67 s on 16 vCPUs (Intel Xeon).", "rev-vdW-DF2 single point on a slab in our DFT code, with a search for lower electronic states, 3 runs (80 to 97 atoms): 36 to 685 s each on 16 vCPUs (AMD EPYC, Intel Xeon).", "r²SCAN+rVV10 single point on a slab in our DFT code, with a search for lower electronic states, 2 runs (80 to 97 atoms): 157 to 200 s each on 16 vCPUs (AMD EPYC).", "optB88-vdW single point on a slab in our DFT code, with a search for lower electronic states, 2 runs (80 to 97 atoms): 74 to 129 s each on 16 vCPUs (AMD EPYC, Intel Xeon).", "RPBE single point on a slab in our DFT code, with a search for lower electronic states, 2 runs (80 to 97 atoms): 119 to 153 s each on 16 vCPUs (Intel Xeon).", "searches for saddles and their ends with a learned potential, and not DFT (97 atoms): 18 s on one shared H100.", "rev-vdW-DF2 force constants of an adsorbate by finite differences in our DFT code, 3 runs (97 atoms): 806 to 1,618 s each on 16 vCPUs (AMD EPYC, Intel Xeon)."]}